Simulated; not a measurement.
{"formula": "Yb4Bi3", "space_group": "I-43d", "property": "Bader charges", "method": {"name": "r²SCAN+rVV10, with Bader's analysis of the density", "program": "our DFT code", "known_error": "In our tests on over 100 crystals, our DFT code's and VASP's mean charges of an element differed by 0.01 e in the median, and by about 0.3 e at most, in perchlorates, where our DFT code's match a calculation with all the electrons."}, "notes": ["A Bader charge is not an oxidation state: in a salt it's usually smaller, and in an alloy it also counts how the atoms share the space.", "Our own script averages the atoms' charges, and gives any maximum of the density on a bond between two like atoms of a non-metal or metalloid to those atoms.", "Electrons between the atoms, as in an electride, count as an atom's unless the density has a maximum there.", "The values leave out spin–orbit coupling.", "The remaining notes are on the crystal's structure and ground state.", "r²SCAN binds trivalent Yb too weakly, by about 0.6 eV for each Yb atom beyond its usual error, and divalent YbCl₂ by 0.4, in our tests against measurement."], "caution": "The crystal's structure or ground state is in some doubt; see the notes after the results.", "structure": {"cell": {"a": 9.429}, "sites": [["Yb", "16c", 0.0734, 0.0734, 0.0734], ["Bi", "12a", 0.375, 0, 0.25]], "relaxed_in": "r²SCAN+rVV10", "starting_structure": "a calculated one from the Materials Project"}, "values": {"mean_charges_e": {"Yb": 1.35, "Bi": -1.8}, "mean_basin_volumes_Å3": {"Yb": 18.9, "Bi": 44.7}}, "ground_state": {"method": "r²SCAN+rVV10", "program": "our DFT code", "energy_above_hull_meV_per_atom": 0, "magnetic_order": "ferromagnetic", "kind_of_order_is_decided_in_this_method": false}, "notes_on_the_results": {"notes": ["The remaining notes are on the crystal's structure and ground state.", "The magnetic order is undecided, since the lowest states are too close to rank with confidence. DFT often gives a metal weak moments that the real one lacks, so this one's may not be real.", "r²SCAN puts ytterbium's filled 4f states too high, which often closes a gap, and then makes its magnetic order unreliable. In that functional the crystal's electrons nearly fill whole bands, so the real one may well be a semiconductor.", "Spin–orbit coupling takes the ground state's density of states at the Fermi level from 2.06 to 6.88 per eV per atom. So large a change may come from a sharp peak, and is then unreliable.", "Spin–orbit coupling takes the ground state's largest spin moment from 0.22 to 0.12 μB.", "Its moment on Yb probably comes from its 4f states lying too high, since divalent Yb has none."]}, "run_times": {"this_property": ["Our DFT code, r²SCAN+rVV10 single point with Bader charges (14 atoms, 6×6×6 k-mesh, spin-polarised): 19 min on 16 vCPUs (AMD EPYC)."]}}